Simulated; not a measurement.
{"formula": "Ca3TeO6", "space_group": "P2_1/c", "property": "point defect", "of": {"defect": "Nd on Ca's site", "site": ["Ca", "4e", 0.2288, 0.0549, 0.745]}, "method": {"name": "r²SCAN supercell at one k-point, searched from several starting structures in PBEsol, corrected for its size, and set against HSE06's band edges, with the 4f electrons of Nd held in the core, as many as Nd³⁺ has", "program": "VASP 6.6.1, with our DFT code for the band edges and the permittivity, and pydefect 0.10.1 for the correction", "known_error": "This sort of defect wasn't checked systematically, but donors' levels deeper than 0.1 eV were 0.4 eV from measured ones on average, and anion vacancies' 0.6 eV; any level at which the 4f shell of Nd gains or loses an electron is missing, and so is any charge that needs one; formation energies were 0.5 eV off for Schottky and Frenkel pairs, nearly all in halides, and a like calculation of neutral oxygen vacancies was 0.8 eV off."}, "notes": ["Charges from +1 to −1 were calculated, in a supercell of 80 atoms whose images lie 11.1 Å apart. There, at one mean-value k-point, away from Γ, VASP relaxed twelve defect structures with PBEsol, and then, with r²SCAN, the best at each charge that the defect held. A relaxation stops, often at its first step in the second functional, once it is predicted to gain under 4 meV more in the first or 8 meV in the second, and that gain is counted. One that runs out of steps may have up to 50 meV left. The size correction (after Kumagai and Oba) uses a static permittivity of 11.5 to 17.8 by axis. Of two sites it is on the one that is lowest at a charge of +1, by 0.55 eV in PBEsol. Its other charges were started only there, and on another site its levels may differ.", "The 4f electrons of Nd are held in the core, so any band edge, level or trapping that they would bring is left out.", "The remaining notes are on the crystal's structure and ground state.", "The gap in r²SCAN is typically 20 to 30% too narrow, by our tests."], "caution": "Some of these results are doubtful; see the notes after them.", "values": {"host_band_gap_eV": 5.45, "stable_charges": null, "transition_levels": [{"charges": "+1/0", "above_valence_band_eV": null, "below_conduction_band_eV": null}, {"charges": "0/-1", "above_valence_band_eV": null, "below_conduction_band_eV": null}], "formation_energy_with_fermi_level_at_valence_band_top_eV": {"+1": -2.83, "0": null, "-1": 6.16}, "formation_energy_with_fermi_level_in_mid_gap_eV": -0.1, "growth_for_these_energies": {"favours_the_defect": "most", "chemical_potentials_from_elements_at_0_K_eV": {"Nd": -6.21, "Ca": -4.76}, "in_equilibrium_with": ["elemental Te", "solid Nd₆TeO₁₂ (structure by analogy)"]}, "unpaired_electrons_outside_4f_shells": {"+1": 0, "0": 1, "-1": 0}}, "structure": {"cell": {"a": 5.566, "b": 5.812, "c": 9.742, "beta": 124.55}, "sites": [["Ca", "2a", 0, 0, 0], ["Ca", "4e", 0.2288, 0.0549, 0.745], ["Te", "2d", 0.5, 0, 0.5], ["O", "4e", 0.1689, 0.1784, 0.4505], ["O", "4e", 0.26, 0.7258, 0.43], ["O", "4e", 0.3885, 0.0542, 0.2752]], "relaxed_in": "r²SCAN", "starting_structure": "a calculated one from the Materials Project"}, "ground_state": {"method": "r²SCAN", "program": "our DFT code", "energy_above_hull_meV_per_atom": 0, "magnetic_order": "none"}, "notes_on_the_results": {"notes": ["Aligned by the mean electrostatic potential, HSE06's valence-band top lies 0.82 eV below r²SCAN's, and its conduction-band bottom 0.32 eV above r²SCAN's, whose gap is 4.31 eV with the supercell's settings. These values leave out spin–orbit coupling, which hardly changes the ground state's gap. Unless it is said below, a deep level stays put while those edges move, so its depth changes by that edge's shift.", "The charges' crossing (+1/−1) lies 4.49 eV above the valence-band top.", "At a charge of +1, it has 8 O at 2.36 to 2.81 Å, where Ca had 8 O at 2.34 to 2.98 Å. At a charge of −1, it has 7 O at 2.26 to 2.69 Å, where Ca had 7 O at 2.34 to 2.79 Å. At a charge of 0 the defect has the localised electron. 28% of its orbital is on one Te, with 64% in all on six O nearby. The Te's 6 bonds to O, of 1.91 to 1.95 Å, lengthen by between 0.09 and 0.14 Å.", "The following capture's numbers are only for information, and aren't settled, since the energy of one of its two charges isn't. At a charge of 0 the defect can capture a hole from the valence-band top, which frees 4.02 eV. The atoms then move, by 1.6 amu^½ Å in mass-weighted distance, and give 1.47 eV to phonons, so the emission peaks at 2.55 eV. Of that relaxation, 0.36 eV is the correction for the cell's size, mostly for the ions' polarisation beyond it. The motion and its forces are only those within the cell. By the forces that set off that motion, the phonons' mean energy is 74 meV, and so the Huang–Rhys factor is 20. That makes the band 0.78 eV wide at half its height in the cold, and 0.82 eV at 300 K. The two states' parabolas cross 1.1 eV up, which is the classical barrier to capture without light. Any error in HSE06's gap passes into these energies.", "At a charge of 0 the electron is loosely trapped. In our tests such ones came out up to 1.1 eV deeper than in HSE06, so that charge's energy and levels aren't settled.", "These numbers aren't settled, and are only for information. The charges that came out stable are +1, 0 and −1. With the Fermi level at the valence-band top, the formation energy came out at 1.20 eV at a charge of 0. A localised carrier's energy is from an orbital of the distorted cell without it, and moves with its band edge from r²SCAN to HSE06. Counted from the valence-band top, the runs put the level (+1/0) at 4.02 eV and the level (0/−1) at 4.96 eV.", "O₂ is taken as no richer than at 1000 K and 1 bar, and all else is at 0 K. With the Fermi level less than 2.83 eV above the valence-band top its energy is below zero, so it would form until it had pushed the Fermi level back.", "Only the nearest neighbours are listed, so longer bonds may be left out. HSE06 often makes so wide a gap too narrow, by a few tenths of an eV or, in the widest, by over 2 eV, so levels may lie further from one edge or both than is given, and one just inside the true gap may be missed. The edges' error also passes into the formation energies of charged states, and of those with a shallow or localised carrier.", "Another form of this crystal is 2 meV per atom lower, so this one may be unstable to a distortion that this supercell can't hold."]}, "run_times": {"this_property": ["Our DFT code, r²SCAN single point (20 atoms, 36 k-points): 16 s on 4 vCPUs (AMD EPYC).", "Our DFT code, HSE06 single point with band energies (20 atoms, 24 k-points, bands at 5 k-points): 96 s on 16 vCPUs (AMD EPYC).", "Our DFT code, r²SCAN single point with band energies (20 atoms, 72 k-points, bands at 4 k-points): 18 s on 4 vCPUs (AMD EPYC).", "Our DFT code, r²SCAN DFPT Γ-point phonons, permittivity and Born charges with their ground state (20 atoms, 36 k-points, further k-points of its own for the field's response): 42 s on 16 vCPUs (AMD EPYC).", "pydefect, finite-size charge corrections, 19 runs: 2 to 5 s each on 4 vCPUs, summing to 54 s.", "Its runs, timed or not, include those on the perfect crystal, and any on an element, but not those behind its hull of competing phases."]}}